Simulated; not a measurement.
{"formula": "CdF2", "space_group": "Fm-3m", "property": "the optical frequencies, with the atoms that move in each", "method": {"name": "lattice dynamics at Γ, starting from the crystal as relaxed in r²SCAN", "program": "our DFT code", "run_in": "r²SCAN", "as_run": ["Our DFT code calculated the vibrations at Γ by perturbation theory in r²SCAN, for the relaxed crystal."], "in_general": "The harmonic frequencies at the zone centre of the primitive cell are calculated in the ground state's own method and magnetic order, for a metal or an insulator. They leave out the longitudinal shift, anharmonicity and the rest of the zone, so they can't show that a crystal is stable. Against 15 or more crystals' measurements, r²SCAN's and HSE06's highest frequency was typically 2 or 3% off, more if soft. Our DFT code gives the force constants, or VASP the forces on displaced atoms, from which our own scripts take them. The scripts impose the crystal's symmetry and the acoustic sum rule, and find the modes."}, "notes": ["Our DFT code calculated the vibrations at Γ by perturbation theory in r²SCAN, for the relaxed crystal."], "structure": {"cell": {"a": 5.388}, "sites": [["Cd", "4a", 0, 0, 0], ["F", "8c", 0.25, 0.25, 0.25]], "relaxed_in": "r²SCAN", "starting_structure": "a measured one from the Crystallography Open Database"}, "values": {"lowest_optical_vibration_at_Γ_in_cm⁻¹": 224, "highest_vibration_at_Γ_without_the_longitudinal_shift_in_cm⁻¹": 313}, "notes_on_the_results": {"notes": ["Optical vibrations at Γ in cm⁻¹, each with the element that has the largest share of its kinetic energy: 224 (×3, 75% F), 313 (×3, 100% F). In a polar crystal these are the transverse frequencies.", "Each element's frequency in cm⁻¹, if one of its atoms moved in every primitive cell, all in step, with the other atoms held, as a root mean square over sites and directions: Cd 113 and F 260. That leaves out the forces between an atom and its own copies, the nearest 3.8 Å away, so an atom that moved alone could be far faster. The root mean square of all the frequencies at Γ, with the three acoustic ones as zero, is 222 cm⁻¹."]}, "run_times": {"this_calculation": ["Our DFT code, r²SCAN DFPT Γ-point phonons with their ground state (3 atoms, 6×6×6 k-mesh): 18 s on 4 vCPUs (Intel Xeon)."]}}